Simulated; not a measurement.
{"formula": "CsAsSe2", "space_group": "P2_1/c", "property": "relaxed structure and formation energy", "method": {"name": "r²SCAN+rVV10", "program": "dft"}, "notes": ["A learned potential took the relaxation's first steps, and DFT finished it. No distortion of lower symmetry was looked for, except any that an order of spins or orbitals brings, so the crystal may be unstable against one.", "The hull is built from a list of measured and predicted phases of these elements, in the same method. Most of those were relaxed by a learned potential and then loosely by DFT, which in a few left the potential's cell as it was.", "A label such as Cs1 counts that element's sites, in the structure's order.", "The formation energy is relative to bcc Cs, grey As and trigonal Se.", "The gap in r²SCAN+rVV10 is typically 20 to 30% too narrow, by our tests."], "structure": {"cell": {"a": 7.15, "b": 14.701, "c": 11.251, "beta": 115.14}, "sites": [["Cs", "4e", 0.1879, 0.2012, 0.0433], ["Cs", "4e", 0.2854, 0.6068, 0.0675], ["As", "4e", 0.0352, 0.5106, 0.3291], ["As", "4e", 0.4179, 0.5605, 0.6584], ["Se", "4e", 0.1689, 0.094, 0.3538], ["Se", "4e", 0.2175, 0.1014, 0.7508], ["Se", "4e", 0.307, 0.6234, 0.4367], ["Se", "4e", 0.32, 0.6758, 0.7612]], "relaxed_in": "r²SCAN+rVV10", "before_relaxation": {"source": "a measured one from the Crystallography Open Database", "space_group": "P2_1/c", "cell": {"a": 7.157, "b": 14.862, "c": 11.253, "beta": 114.69}, "sites": [["Cs", "4e", 0.1867, 0.2035, 0.0444], ["Cs", "4e", 0.2908, 0.6065, 0.0653], ["As", "4e", 0.0416, 0.5102, 0.3322], ["As", "4e", 0.4166, 0.5609, 0.6568], ["Se", "4e", 0.1613, 0.0923, 0.3507], ["Se", "4e", 0.2208, 0.1002, 0.753], ["Se", "4e", 0.3107, 0.6216, 0.4367], ["Se", "4e", 0.3189, 0.6766, 0.7575]]}}, "values": {"formation_energy_eV_per_atom": -0.763, "energy_above_hull_meV_per_atom": 0, "cohesive_energy_eV_per_atom": 3.07, "band_gap_eV": 1.81, "gap_is_direct": true, "least_direct_gap_eV": 1.81, "density_g_per_cm3": 4.54, "volume_Å3_per_atom": 33.45, "magnetic_order": "none", "dimensions_of_bonding": 3, "is_polar": false, "nearest_neighbours_Å": {"As–Se": 2.31, "Cs–Se": 3.62}, "neighbours": {"Cs1": "8 Se at 3.66 to 3.89 Å, 3 As (1 at 3.79, 1 at 3.80 and 1 at 4.17 Å) and 1 Cs at 4.17 Å [1 more As at 4.45 Å]", "Cs2": "9 Se at 3.62 to 4.26 Å, 1 As at 3.81 Å and 1 Cs at 4.17 Å [1 more As at 4.28 Å]", "As1 and As2": "3 Se at 2.31 to 2.48 Å and 2 Cs at 3.79 to 4.17 Å", "Se1": "1 As at 2.31 Å and 5 Cs at 3.62 to 3.89 Å", "Se2 and Se3": "2 As at 2.44 to 2.48 Å (95 to 108° apart) and 4 Cs at 3.67 to 4.26 Å", "Se4": "1 As at 2.32 Å and 4 Cs at 3.70 to 3.82 Å"}, "lowest_mixture_of_other_formulas": [{"formula": "CsAs2Se3", "space_group": "Pnma", "share_of_atoms": 0.6, "formation_energy_eV_per_atom": -0.564, "structure_is_from": "the Materials Project"}, {"formula": "Cs3AsSe4", "space_group": "Pnma", "share_of_atoms": 0.4, "formation_energy_eV_per_atom": -1.036, "structure_is_from": "the Materials Project"}], "energy_above_that_mixture_meV_per_atom": -11}, "measured": ["Measured at 292 K: a = 7.157 Å, b = 14.862 Å, c = 11.253 Å and β = 114.69° (Acta Crystallographica E, 2006; COD 2208447). The relaxed volume is 1.6% smaller. In the measured cell, the relaxed fractional coordinates put every atom within 0.06 Å of its measured place.", "Measured: volume 33.99 Å³/atom (292 K, diffraction)."], "notes_on_the_results": {"notes": ["Its formula gives only the ratio of its atoms. Judged by their distances, some form As4Se8 groups.", "Through its 3 Se, each As shares corners with 2 As (As–Se–As 95 to 108°). That count leaves out Cs.", "Another structure of this formula, a measured one (COD 1540957) in space group Pbca, lies 7 meV per atom above the crystal.", "The relaxed crystal is itself among the listed phases, one from the Materials Project, and the Materials Project or the COD lists a sample in its space group.", "No moments survive from a start with parallel spins.", "The band gap is direct, at Γ. The conduction bands are as low at the zone-boundary point k = (0, 0.5, 0.5), to within 0.01 eV. Here k is in the reciprocal axes of the conventional cell."], "on_the_method": {"known_error": "On compounds with a large volume per atom in our tests, it missed measured formation enthalpies by 0.06 eV per atom and volumes by 1.7% on average. Its competing phases and elements may have used any of our builds. Put on one zero, their energies agreed within 0.13 meV per atom in nine of ten, but about one magnetic run in fifty ended in another state."}}, "run_times": {"relaxation_and_ground_state": ["The learned potential PET-MAD, first guess at the structure, which DFT may not use (32 atoms): 15 s on 4 vCPUs (Intel Xeon).", "r²SCAN+rVV10 single point, 2 runs (32 atoms): 55 s (12 k-points, spin-polarised) and 1.9 min (40 k-points) on 4 vCPUs (Intel Xeon).", "r²SCAN+rVV10 relaxation (32 atoms, 12 k-points, 10 steps): 3.1 min on 4 vCPUs (AMD EPYC).", "r²SCAN+rVV10 single point with band energies, 2 runs (32 atoms, 12 k-points): 56 s (bands at 25 k-points) and 60 s (bands at 36 k-points) on 4 vCPUs.", "Together these used 32 vCPU-minutes."]}}